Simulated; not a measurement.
{"title": "Selective deposition: MoCl₅ [molybdenum pentachloride] on a layer of the inhibitor benzaldehyde on bare Mo(110)", "layer": {"each_molecule_binds_by": "benzaldehyde → C₇H₅O* + ½ H₂", "molecules_in_the_full_cell": 3, "molecules_per_nm2": 2.0, "note": "The layer is taken as given here, whether or not it would form and last at a process's temperature."}, "notation": "A star marks what is bound to the surface, and an inhibitor's group is written as its formula in square brackets.", "series": [{"series": "Selective deposition: MoCl₅ [molybdenum pentachloride] on a layer of benzaldehyde on each surface", "what_changes": "the surface"}, {"series": "Selective deposition: each precursor on a layer of benzaldehyde on bare Mo(110)", "what_changes": "the precursor"}, {"series": "Selective deposition: MoCl₅ [molybdenum pentachloride] on a layer of each inhibitor on bare Mo(110)", "what_changes": "the inhibitor"}], "method": {"slab": "The slab was cut from the bulk crystal, with 4 atomic layers. The lowest 2 are held at the bulk's places. Its pattern was then repeated in a wider cell. Learned potentials proposed the layer's packing. For this record DFT relaxed all but the 44 held atoms of the slab's 127 (Mo₈₈C₂₁H₁₅O₃), in a periodic cell of 12.96 by 13.34 Å at 117° (1.54 nm²) that is 27.5 Å high. Those atoms and that height are the full layer's.", "dft": "Plane-wave PAW DFT, with a cutoff of 540 eV (around which the plane waves fade out), a 2×2 mesh of k-points shifted from Γ by 0.5 and 0.5 of a step, Gaussian smearing of 0.2 eV and a dipole correction. Each gas is one molecule in a box, at the same cutoff. Structures were converged on r²SCAN+rVV10's own forces, to 0.05 eV/Å, or at worst 0.1, unless a doubt says otherwise, by our optimiser, in which a learned potential only chooses the next point. Each energy is then a single point with a search for lower electronic states, magnetic ones included. The values in optB88-vdW and rev-vdW-DF2 are such single points on r²SCAN+rVV10's structures, and not those methods' own minima or saddles.", "search": "The structures were proposed by the potential PET-MAD (PET-MAD-S 1.6, learned from r²SCAN without spin), with D3(BJ) added. For binding, the whole precursor was dropped on the layer from up to 32 starts, and the lowest were briefly annealed with the layer. A reaction's own start counts as bound too, unless the potential's way in to it has a hump that would hinder it. A lower start behind such a hump is noted, or listed as a reaction if it binds by over 1.8 eV. Each search's energies count from the lowest, in DFT, of a few forms of the layer alone, among them any lower one that it had itself made. These reactions were searched, unless a note says otherwise: the sort that is fastest on the clean face and up to two others, at the roomiest places that the layer leaves, and the likeliest of a few sorts of attack on the inhibitor. For each, the precursor was lowered into the layer from up to 32 starts, held with its bonds half made, and annealed. The lowest structures were climbed to saddles, or scanned along those bonds. Where the top was low, the precursor was also drawn back out by stages, to look for a higher point on its way in. DFT then converged the best path's top and its products, but didn't follow the path between them. A saddle has a negative curvature in DFT along the reacting bonds, and may have soft unstable motions besides. Where none was reached, the top is a structure that springs held, without the springs' energy, which can lie above or below the true saddle. Where the way in has a top too, the values are for the one whose free energy at 500 K is estimated to be higher, and each rate takes whichever is higher by its own method and temperature. A second learned potential also annealed some of the best structures, and its structure is used where DFT found that clearly lower. A lower pose or path, or another reaction altogether, may exist.", "warnings": "The optimiser's points go through the program's interface for dynamics, which can warn of a trajectory's energy whenever the search jumps to an unrelated structure. A real change of electronic state at a given structure shows against its single point, and is then listed as a doubt.", "states": "All of these are r²SCAN+rVV10's, unless a key names another method. An atom's number is its place in the cell, and a bonded neighbour is any atom within about 1.3 times the sum of the covalent radii, which at a saddle can be a mere contact. Energies count from the surface before the step, with any arriving gas far away. Atoms' moments are Hirshfeld's. The dipole is the whole cell's, and is positive where its positive end is on top. The room above a site is the mean distance to the inhibitors' nearest heavy atom from points 1.5, 3 and 4.5 Å above it, each counted up to 6 Å. Positions are those of the precursor and the atoms that hold it, with the vacuum along +z.", "rates": "Rates are by transition-state theory, from each named method's energies on r²SCAN+rVV10's structures, with a value for each temperature. The spread is the range of the methods' logarithms. rev-vdW-DF2 and optB88-vdW are close kin, so their agreement shows little. Gases are ideal, with their translation, rigid rotation, symmetry number and spin. Vibrations from the clean face are r²SCAN+rVV10's harmonic ones for the same sort of state without the inhibitor, so they leave out any entropy that crowding takes. Estimated vibrations come from a rule of ours, which turns a gas's rigid motions into soft vibrations and is fitted to calculated ones, so their prefactors are only typical ones. On 919 calculated states, most of them outside that fit, it misses the free energy's thermal part by 12% on average (about 13-fold in a rate at 280 °C), and by far more with bulky ligands, so it's shifted to match a like calculated state where there is one. Every site is taken to cover 0.2 nm², to match the calculated one, to ignore its neighbours and to trap each molecule that strikes it while it's empty. Desorption follows from that by detailed balance. “At once” marks a constant over kT/h, about 10¹³ s⁻¹, where this theory fails and no spread is given. A reaction's rate is how fast an unreacted site is converted for good, if that were its only reaction. A product can fall back until its by-product leaves, or until a further step uses it up, which is assumed to take a second. Only the time that a site spends unreacted is counted, so a rate can exceed that step's. A reaction with no barrier, whose product lies below the bound molecule, is taken straight from the gas, with no wait as that molecule, so its rate is an upper limit. The rate includes the wait for a molecule, so it can't exceed the collisions, and methods that all reach that limit may still differ on the barrier. Tunnelling, other conformers and a weakly bound molecule's free gliding are left out, so the spread isn't the whole error. These are single steps on an ideal face, and not rates of growth."}, "known_errors": ["This method's transition states missed our check against measurements: r²SCAN+rVV10 put 18 of 19, mostly of small molecules on silicon and metals, lower against the gas than experiments do, and was off by 0.38 eV on average (76% of their mean size, or 3.7 decades in a rate at 250 °C), and rev-vdW-DF2 by 0.30 eV (59%). A second check judged r²SCAN+rVV10's mean errors by pass marks that we fixed beforehand. Its measurements are mostly of small molecules, and its desorptions mostly of weakly bound ones, near 200 K. The 55 free-energy barriers to desorption from metals were 22% off, mostly too high, which passes, but is no better than guessing one value for all (rev-vdW-DF2 was 30% off, mostly too low, and misses). Without Au and Ag r²SCAN+rVV10's error is 32%, which would miss. The 31 on bare oxides and graphite were 18% off, which passes (rev-vdW-DF2 was 29% off, and misses). The 20 prefactors of desorption were 1.5 decades off, mostly too high, which only just passes, but is no better than guessing one value for all. The 16 free-energy barriers to a first reaction on metals were 26% off, mostly too low, which misses (rev-vdW-DF2 was 26% off, mostly too low, and misses). The 14 free-energy barriers to a layer's decomposition on metals were 51% off, mostly too high, which misses, and is no better than guessing one value for all (rev-vdW-DF2 was 50% off, and misses). The worst was four times too high, in a perfect layer that left its fragments no free site, and 3 more layers gave no value. The 10 chances that a precursor reacts at a collision were 4.2 decades off, too high in 8, which misses, and is no better than guessing one value for all (rev-vdW-DF2 was 4.0 decades off, too high in 8, and misses). About half of those references are our estimates from the dose that saturates a face, whereas the calculation is for its best site. The 12 chances that H₂ or CH₄ reacts at a collision with a metal were 1.6 decades off, too high in 12, which passes (rev-vdW-DF2 was 1.0 decades off, too high in 10, and passes). The 43 full layers' densities were 27% off, which misses. On metals the outcome was right for 42 of 43 molecules that react on heating, and 18 of 27 that leave whole, which misses. Another 5 of its slowest cases hadn't ended. No rate was checked for a precursor of Mo, Ru or Hf, on a native oxide, or for any precursor on a layer.", "The layer is one packing in a small periodic cell, on an ideal slab, and a missing molecule repeats in every cell. A real layer has a range of gaps, and boundaries and dirt, and can spread aside to make room. A co-reactant can also change it, as by hydrolysing a silane's remaining ligands. So these numbers don't say whether a real film grows. No barrier in a layer has been checked against a measurement.", "Forty cases on layers were searched again, from another seed and with twice the effort. In r²SCAN+rVV10, 76 bound states moved by 0.06 eV on average (5% of the binding), and three were lower by 0.2 to 0.9 eV. 126 reactions' tops moved by 0.15 eV (13% of their mean distance from the gas's level): 12 were lower by 0.2 to 1.3 eV, and 14 higher by 0.2 to 1.0. So the fastest rate at 250 °C moved over a hundredfold on 17 of 75 faces. Both searches share their potentials and their rules for sites, and can miss the same path.", "Outside the rates, energies are electronic ones, extrapolated to no smearing, with no zero-point, thermal or entropy terms and no spin–orbit coupling. They hold for this slab and coverage, and the slab's size wasn't varied for this case.", "These are calculated steps on ideal slabs, and no forecast of whether or where a film grows, even where the methods agree. A rule that we built on such steps called 22 of 50 published cases of selective deposition rightly (44%), where always saying “no selectivity” gets 25."], "on_the_full_layer": {"the_layer_alone": {"room_above_the_roomiest_site_Å": 3.0, "work_function_eV": 3.79, "dipole_e_Å": 0.89}, "binding": {"value": {"quantity": "adsorption energy of the whole precursor, which is negative where it binds", "eV": {"r²SCAN+rVV10": -3.01, "optB88-vdW": -2.43, "rev-vdW-DF2": -2.28}, "agreement": "The slab's 3 methods with dispersion agree on the sign, and span 0.73 eV, or 24% of r²SCAN+rVV10's value."}, "held_by": "bonding of its Cl to the face's Mo", "shortest_distances_Å": {"its Cl to the face's Mo": 2.47}, "height_of_its_Mo_above_the_undisturbed_layer's_highest_heavy_atom_Å": 2.0, "bader_charge_of_the_bound_molecule_e": -1.25}, "reactions": [{"sort": "scission of its Mo–Cl bond", "equation": "MoCl₅ → MoCl₄* + Cl*", "outcome": "The learned potential found no barrier to the change of bonds, and DFT didn't test that.", "doubts": ["Some of these results are doubtful; see the notes after them."], "values": [{"quantity": "reaction energy with all the products on the surface, from the layer and the gas apart", "eV": {"r²SCAN+rVV10": -5.48, "optB88-vdW": -4.72, "rev-vdW-DF2": -4.94}, "agreement": "The slab's 3 methods with dispersion agree on the sign, and span 0.76 eV, or 14% of r²SCAN+rVV10's value."}], "states": [{"state": "the products on the surface", "energy_eV": -5.48, "lengths_Å": {"Mo128–Cl129": 5.47, "Mo128–Mo75": 3.38, "Cl129–Mo67": 2.4}, "height_of_its_Mo_above_the_undisturbed_layer's_highest_heavy_atom_Å": -0.2, "bonded_neighbours_Å": {"Mo67": "Cl129 2.40, 10 Mo at 2.58 to 3.29", "Mo75": "Cl132 2.57, 11 Mo at 2.60 to 3.38", "Mo128": "O89 2.05, C90 2.09, Cl130 2.37, Cl133 2.41, Cl132 2.43, Cl131 2.94, Mo81 2.72, Mo80 2.74, Mo76 2.78, Mo75 3.38", "Cl129": "Mo67 2.40, Mo83 2.53, Mo84 2.64"}, "bader_charges_e": {"Mo67": 0.18, "Mo75": 0.27, "Mo128": 1.31, "Cl129": -0.63}, "work_function_eV": 4.57, "dipole_e_Å": 0.22}], "positions_Å": {"the products on the surface": "Mo67 6.06 6.49 12.50; Mo75 5.62 3.67 12.72; Mo80 3.04 3.33 12.67; Mo81 2.71 0.60 12.62; Mo83 8.79 7.05 12.73; Mo84 8.44 4.23 12.79; Mo85 0.46 2.72 12.64; Mo86 0.00 -0.06 12.50; Mo128 3.76 1.79 14.82; Cl129 7.32 5.94 14.47; Cl130 3.33 1.18 17.07; Cl131 1.01 0.80 14.57; Cl132 5.51 3.41 15.28; Cl133 2.13 3.54 15.02"}, "notes_on_the_results": {"doubts": ["The search moved inhibitors by up to 2.6 Å across the face, and the energies include that. No barrier to those moves was calculated, so the layer may block more than this shows.", "Bonds that the equation doesn't show have changed in the products on the surface (Mo128–Cl131 parted), and its energy includes that."]}}, {"sort": "the reaction of a pose as DFT relaxed it", "equation": "MoCl₅ → its products* (Mo–Cl parted)", "outcome": "A pose that the learned potential had reached from the gas, with springs keeping the precursor whole, reacted as DFT relaxed it. No barrier before that pose was searched for.", "values": [{"quantity": "reaction energy with all the products on the surface, from the layer and the gas apart", "eV": {"r²SCAN+rVV10": -3.66, "optB88-vdW": -3.28, "rev-vdW-DF2": -3.05}, "agreement": "The slab's 3 methods with dispersion agree on the sign, and span 0.61 eV, or 17% of r²SCAN+rVV10's value."}], "states": [{"state": "the products on the surface", "energy_eV": -3.66, "height_of_its_Mo_above_the_undisturbed_layer's_highest_heavy_atom_Å": 1.4, "bonded_neighbours_Å": {"Mo128": "O102 2.00, Cl131 2.30, Cl129 2.30, Cl133 2.30, Cl132 2.73, Cl130 2.73"}, "bader_charges_e": {"Mo128": 1.88}, "moments_muB": {"cell": 2.21, "Mo128": 1.8}, "work_function_eV": 5.13, "dipole_e_Å": -0.25}]}], "not_searched": ["No further reaction was searched, since in the learned potential the precursor reacts freely with the face itself."], "rates": {"celsius": [250, 400, 550], "gas_pressure_Pa": 10, "log10_collisions_with_a_site_per_second": [4.1, 4.1, 4.0], "the_whole_molecule": {"vibrations": "estimated", "entropy_of_adsorption_J_per_mol_K_at_400_C_and_1_bar": -195, "desorption": {"log10_prefactor_per_second_at_400_C": 18.1, "arrhenius_activation_energy_eV_at_400_C": {"r²SCAN+rVV10": 2.87, "rev-vdW-DF2": 2.14, "optB88-vdW": 2.29}, "log10_rate_constant_per_second": {"r²SCAN+rVV10": [-9.7, -3.4, 0.4], "rev-vdW-DF2": [-2.6, 2.0, 4.9], "optB88-vdW": [-4.1, 0.9, 4.0], "spread": [7.1, 5.4, 4.5]}}, "log10_share_of_sites_taken_if_it_did_not_react": {"r²SCAN+rVV10": [0.0, 0.0, 0.0], "rev-vdW-DF2": [0.0, 0.0, -0.9], "optB88-vdW": [0.0, 0.0, -0.3], "spread": [0.0, 0.0, 0.9]}}, "reactions": [{"equation": "MoCl₅ → MoCl₄* + Cl*", "note": "No barrier was found on the path to its product, so its rate is an upper limit.", "vibrations": "from the clean face and estimated", "log10_chance_that_a_colliding_molecule_reacts_before_it_leaves": {"r²SCAN+rVV10": [0.0, 0.0, 0.0], "rev-vdW-DF2": [0.0, 0.0, 0.0], "optB88-vdW": [0.0, 0.0, 0.0], "spread": [0.0, 0.0, 0.0]}, "log10_rate_per_site_per_second_if_it_were_the_only_reaction": {"r²SCAN+rVV10": [4.1, 4.1, 4.0], "rev-vdW-DF2": [4.1, 4.1, 4.0], "optB88-vdW": [4.1, 4.1, 4.0], "spread": [0.0, 0.0, 0.0]}}, {"equation": "MoCl₅ → its products* (Mo–Cl parted)", "note": "No barrier was found on the path to its product, so its rate is an upper limit.", "vibrations": "estimated", "log10_rate_per_site_per_second_if_it_were_the_only_reaction": {"r²SCAN+rVV10": [4.1, 4.1, 4.0], "rev-vdW-DF2": [4.1, 4.1, 3.6], "optB88-vdW": [4.1, 4.1, 4.0], "spread": [0.0, 0.0, 0.4]}}]}}, "on_the_layer_with_one_molecule_missing": {"the_layer_alone": {"room_above_the_roomiest_site_Å": 4.3, "work_function_eV": 3.95, "dipole_e_Å": 0.77}, "binding": {"notes_on_the_results": {"doubts": ["No sound bound state of the whole precursor was found, but a pose reacted as DFT relaxed it."]}}, "reactions": [{"sort": "scission of its Mo–Cl bond", "equation": "MoCl₅ → MoCl₄* + Cl*", "outcome": "The learned potential found no barrier to the change of bonds, and DFT didn't test that.", "doubts": ["Some of these results are doubtful; see the notes after them."], "values": [{"quantity": "reaction energy with all the products on the surface, from the layer and the gas apart", "eV": {"r²SCAN+rVV10": -7.38, "optB88-vdW": -6.65, "rev-vdW-DF2": -6.79}, "agreement": "The slab's 3 methods with dispersion agree on the sign, and span 0.73 eV, or 10% of r²SCAN+rVV10's value."}], "states": [{"state": "the products on the surface", "energy_eV": -7.38, "lengths_Å": {"Mo115–Cl116": 2.56, "Cl116–Mo67": 2.57}, "height_of_its_Mo_above_the_undisturbed_layer's_highest_heavy_atom_Å": -0.3, "bonded_neighbours_Å": {"Mo67": "Cl116 2.57, 10 Mo at 2.66 to 3.18", "Mo115": "Cl119 2.35, Cl117 2.41, Cl116 2.56, Cl120 2.59, Mo70 2.53, Mo73 2.68, Mo74 2.75, Mo69 3.17", "Cl116": "Mo115 2.56, Mo67 2.57, Mo70 2.62"}, "bader_charges_e": {"Mo67": 0.12, "Mo115": 0.92, "Cl116": -0.62}, "work_function_eV": 4.48, "dipole_e_Å": 0.3}], "positions_Å": {"the products on the surface": "Mo67 6.10 6.51 12.66; Mo69 3.80 8.67 12.63; Mo70 3.51 5.89 12.62; Mo72 1.54 10.83 12.63; Mo73 1.09 8.13 12.72; Mo74 0.88 5.42 12.73; Mo78 -1.50 7.48 12.61; Mo80 3.07 3.25 12.74; Mo85 0.32 2.62 12.55; Mo115 2.30 6.75 14.67; Cl116 4.81 6.24 14.87; Cl117 2.49 9.15 14.77; Cl118 1.27 3.66 14.54; Cl119 2.11 5.91 16.86; Cl120 -0.23 7.27 14.86"}, "notes_on_the_results": {"doubts": ["Bonds that the equation doesn't show have changed in the products on the surface (Mo115–Cl118 parted), and its energy includes that."]}}, {"sort": "the reaction of a pose as DFT relaxed it", "equation": "MoCl₅ → its products* (Mo–Cl parted)", "outcome": "A pose that the learned potential had reached from the gas, with springs keeping the precursor whole, reacted as DFT relaxed it. No barrier before that pose was searched for.", "values": [{"quantity": "reaction energy with all the products on the surface, from the layer and the gas apart", "eV": {"r²SCAN+rVV10": -7.38, "optB88-vdW": -6.65, "rev-vdW-DF2": -6.79}, "agreement": "The slab's 3 methods with dispersion agree on the sign, and span 0.73 eV, or 10% of r²SCAN+rVV10's value."}], "states": [{"state": "the products on the surface", "energy_eV": -7.38, "height_of_its_Mo_above_the_undisturbed_layer's_highest_heavy_atom_Å": -0.3, "bonded_neighbours_Å": {"Mo115": "Cl116 2.35, Cl117 2.41, Cl120 2.57, Cl119 2.59, Mo69 2.53, Mo67 2.68, Mo87 2.75, Mo70 3.18"}, "bader_charges_e": {"Mo115": 0.92}, "work_function_eV": 4.49, "dipole_e_Å": 0.3}]}], "not_searched": ["No further reaction was searched, since in the learned potential the precursor reacts freely with the face itself."], "rates": {"celsius": [250, 400, 550], "gas_pressure_Pa": 10, "log10_collisions_with_a_site_per_second": [4.1, 4.1, 4.0], "reactions": [{"equation": "MoCl₅ → MoCl₄* + Cl*", "note": "No barrier was found on the path to its product, so its rate is an upper limit.", "vibrations": "from the clean face", "log10_chance_that_a_colliding_molecule_reacts_before_it_leaves": {"r²SCAN+rVV10": [0.0, 0.0, 0.0], "rev-vdW-DF2": [0.0, 0.0, 0.0], "optB88-vdW": [0.0, 0.0, 0.0], "spread": [0.0, 0.0, 0.0]}, "log10_rate_per_site_per_second_if_it_were_the_only_reaction": {"r²SCAN+rVV10": [4.1, 4.1, 4.0], "rev-vdW-DF2": [4.1, 4.1, 4.0], "optB88-vdW": [4.1, 4.1, 4.0], "spread": [0.0, 0.0, 0.0]}}, {"equation": "MoCl₅ → its products* (Mo–Cl parted)", "note": "No barrier was found on the path to its product, so its rate is an upper limit.", "vibrations": "estimated", "log10_rate_per_site_per_second_if_it_were_the_only_reaction": {"r²SCAN+rVV10": [4.1, 4.1, 4.0], "rev-vdW-DF2": [4.1, 4.1, 4.0], "optB88-vdW": [4.1, 4.1, 4.0], "spread": [0.0, 0.0, 0.0]}}]}}, "run_times": ["annealing of the layer with the learned potential PET-MAD and D3(BJ), 2 runs (114 to 127 atoms): 204 to 247 s each on 16 vCPUs (AMD EPYC).", "search for the precursor's poses on the layer with the learned potential PET-MAD and D3(BJ), 2 runs (120 to 133 atoms): 513 s each on 16 vCPUs (AMD EPYC).", "search for the precursor's reaction in the layer with the learned potential PET-MAD and D3(BJ), 2 runs (120 to 133 atoms): 953 to 1,925 s each on 16 vCPUs (AMD EPYC).", "r²SCAN+rVV10 relaxation of a molecule in the DFT code, with the learned potential PET-MAD choosing the steps (6 atoms): 104 s on 8 vCPUs (AMD EPYC).", "r²SCAN+rVV10 single point of a molecule in the DFT code, with a search for lower electronic states (6 atoms): 59 s on 8 vCPUs (AMD EPYC).", "r²SCAN+rVV10 relaxation, with the learned potential PET-MAD choosing the steps, 7 runs (120 to 133 atoms): 534 to 2,123 s each on 32 vCPUs (AMD EPYC, Intel Xeon).", "anneals by molecular dynamics, and relaxations with a learned potential, and not DFT (133 atoms): 164 s on one shared H100.", "r²SCAN+rVV10 single point, with a search for lower electronic states, 5 runs (120 to 133 atoms): 273 to 1,268 s each on 32 vCPUs (AMD EPYC, Intel Xeon).", "r²SCAN+rVV10 relaxation, with the learned potential PET-MAD choosing the steps, 2 runs (114 to 127 atoms): 47 to 49 s each on 16 vCPUs (AMD EPYC).", "r²SCAN+rVV10 single point, with a search for lower electronic states, 2 runs (114 to 127 atoms): 1,025 to 2,573 s each on 16 vCPUs (AMD EPYC, Intel Xeon).", "rev-vdW-DF2 single point, with a search for lower electronic states, 5 runs (114 to 133 atoms): 513 to 2,357 s each on 16 vCPUs (AMD EPYC, Intel Xeon).", "optB88-vdW single point, with a search for lower electronic states, 5 runs (114 to 133 atoms): 441 to 1,190 s each on 16 vCPUs (AMD EPYC, Intel Xeon).", "rev-vdW-DF2 single point of a molecule in the DFT code, with a search for lower electronic states (6 atoms): 35 s on 8 vCPUs (AMD EPYC).", "optB88-vdW single point of a molecule in the DFT code, with a search for lower electronic states (6 atoms): 36 s on 8 vCPUs (AMD EPYC).", "rev-vdW-DF2 single point, with a search for lower electronic states, 2 runs (133 atoms): 227 to 897 s each on 32 vCPUs (AMD EPYC, Intel Xeon).", "optB88-vdW single point, with a search for lower electronic states, 2 runs (133 atoms): 339 to 426 s each on 32 vCPUs (AMD EPYC)."]}